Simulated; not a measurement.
{"formula": "Hf6CoGe2", "space_group": "P-62m", "property": "Bader charges", "method": {"name": "r²SCAN, with Bader's analysis of the density", "program": "our DFT code", "known_error": "In our tests on over 100 crystals, our DFT code's and VASP's mean charges of an element differed by 0.01 e in the median, and by about 0.3 e at most, in perchlorates, where our DFT code's match a calculation with all the electrons."}, "notes": ["A Bader charge is not an oxidation state: in a salt it's usually smaller, and in an alloy it also counts how the atoms share the space.", "Our own script averages the atoms' charges, and gives any maximum of the density on a bond between two like atoms of a non-metal or metalloid to those atoms.", "Electrons between the atoms, as in an electride, count as an atom's unless the density has a maximum there.", "The values leave out spin–orbit coupling.", "The remaining notes are on the crystal's structure and ground state.", "r²SCAN puts the magnetic metals Cr, Fe and Co too low in energy beside many of their compounds, so one that has been made can seem unstable, most of all where that element is among its competing phases."], "structure": {"cell": {"a": 7.527, "c": 3.453}, "sites": [["Hf", "3f", 0.4059, 0, 0], ["Hf", "3g", 0.7525, 0, 0.5], ["Co", "1a", 0, 0, 0], ["Ge", "2d", "1/3", "2/3", 0.5]], "relaxed_in": "r²SCAN", "starting_structure": "a calculated one from the Alexandria database"}, "values": {"mean_charges_e": {"Hf": 0.98, "Co": -2.18, "Ge": -1.85}, "mean_basin_volumes_Å3": {"Hf": 16.9, "Co": 19.9, "Ge": 24.0}}, "ground_state": {"method": "r²SCAN", "program": "our DFT code", "energy_above_hull_meV_per_atom": 51, "magnetic_order": "none"}, "run_times": {"this_property": ["Our DFT code, r²SCAN single point with Bader charges (9 atoms, 686 k-points): 41 s on 4 vCPUs (AMD EPYC)."]}}